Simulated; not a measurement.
{"formula": "Tl2Cd2(SO4)3", "space_group": "P2_13", "property": "the elastic constants, and the bulk, shear and Young's moduli, in a hybrid", "method": {"name": "small strains in a hybrid, starting from the crystal as relaxed in B3LYP", "program": "dft", "run_in": "B3LYP", "in_general": "The crystal is strained slightly along each independent direction, in the hybrid that relaxed it and its own magnetic order. Each cell's atoms are relaxed on a coarse k-mesh, and r²SCAN's change of stress on a fine one corrects for that, except in a magnetic or correlated insulator, or where a strain nearly closes r²SCAN's gap. The moduli are Hill's means at 0 K. The DFT code relaxes the crystal and each strained cell's atoms, and gives the stresses. Our own scripts combine them and fit the constants."}, "structure": {"cell": {"a": 10.63}, "sites": [["Tl", "4a", 0.0547, 0.0547, 0.0547], ["Tl", "4a", 0.8181, 0.8181, 0.8181], ["Cd", "4a", 0.3316, 0.3316, 0.3316], ["Cd", "4a", 0.5903, 0.5903, 0.5903], ["S", "12b", 0.0154, 0.2236, 0.3749], ["O", "12b", -0.0143, 0.593, 0.1759], ["O", "12b", 0.0135, 0.0667, 0.7325], ["O", "12b", 0.0335, 0.81, 0.222], ["O", "12b", 0.0882, 0.855, 0.7593]], "relaxed_in": "B3LYP", "starting_structure": "a measured one from the Crystallography Open Database"}, "values": {"bulk_modulus_in_GPa": null, "shear_modulus_in_GPa": null, "Young's_modulus_in_GPa": null}, "notes_on_the_results": {"notes": ["There are no elastic constants in B3LYP. The strained cells are first relaxed in r²SCAN, from B3LYP's structure. There a strain of about 1% moves atoms by up to 0.43 Å, too far for the stresses to be taken as linear in it. So in that functional, and at that lattice, the crystal is very soft along that motion, or unstable. Atoms of the site O2 move furthest, one of them roughly along [11−1], under the strain ε₂ = −1%, ε₅ = +1.5%."]}, "run_times": {"this_calculation": ["r²SCAN relaxation in a fixed cell for the elastic constants, 2 runs (76 atoms, 3×3×3 k-mesh): 3.1 min (9 steps) and 25 min (23 steps) on 16 vCPUs (AMD EPYC).", "r²SCAN relaxation in a fixed cell for the elastic constants, unconverged (76 atoms, 3×3×3 k-mesh, 30 steps): 21 min on 16 vCPUs (AMD EPYC).", "r²SCAN single point for the elastic constants (76 atoms, 3×3×3 k-mesh): 49 s on 16 vCPUs (AMD EPYC).", "Together these used 13 vCPU-hours."]}}